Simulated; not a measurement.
{"formula": "Cs2TaNiS4", "space_group": "Fddd", "property": "electric field gradients and quadrupole couplings", "method": {"name": "r²SCAN+rVV10", "program": "our DFT code", "known_error": "In our tests on 74 crystals, none a known magnet or with a U, 83 quadrupole couplings lay typically 10% from the measured ones, but small ones can be far off, and in four salts with nearly degenerate d orbitals Fe's Mössbauer splittings were mostly 1.6 to 3 times too large."}, "notes": ["The gradients are for atoms at rest. Vzz is the tensor's principal value of largest size. A coupling is the size of eQVzz/h, for the isotope's tabulated quadrupole moment Q (Stone, IAEA, INDC(NDS)-0833, 2021).", "Spin–orbit coupling is left out, which can move the gradients at and beside Ta. In our tests it moved some heavy elements' by next to nothing, and Bi's in Bi₂Se₃ by over half.", "The gradient at Ni is less sure than the known error says. In our repeats of gradients over 0.3 × 10²¹ V/m² that passed our other checks, our DFT code's and VASP's sizes differed by over a quarter at 17 of 48 sites of Ni and 12 of 44 of Ir, against 4% of all others.", "The gradients are those of the magnetic state, whose order, uneven filling of the orbitals or slight distortion can give a site a gradient or an asymmetry that the structure's symmetry forbids. Where it makes a site's atoms differ, the largest is given. An NQR line leaves out the hyperfine field of that order, which would split it.", "The remaining notes are on the crystal's structure and ground state.", "r²SCAN's large moments can open a gap in a chalcogenide or pnictide of Fe, Co or Ni that is really a metal, as FeSe is, though a real gap may also be over twice as wide.", "r²SCAN+rVV10 can choose the wrong magnetic order, or give one to a crystal that really has none."], "structure": {"origin_choice": 2, "cell": {"a": 5.574, "b": 14.12, "c": 24.028}, "sites": [["Cs", "16g", 0.125, 0.125, 0.3005], ["Ni", "8a", 0.125, 0.125, 0.125], ["Ta", "8b", 0.125, 0.125, 0.625], ["S", "32h", 0.1235, 0.2806, 0.4259]], "relaxed_in": "r²SCAN+rVV10", "starting_structure": "a calculated one from the Alexandria database"}, "values": {"sites": {"Cs": {"Vzz_1e21_V_per_m2": 4.31, "asymmetry": 0.77, "isotope": "133Cs", "quadrupole_coupling_size_MHz": 0.357, "highest_NQR_line_MHz": 0.072}, "Ni": {"Vzz_1e21_V_per_m2": -17.4, "asymmetry": 0.17, "isotope": "61Ni", "quadrupole_coupling_size_MHz": 68.3, "highest_NQR_line_MHz": 34.3}, "Ta": {"Vzz_1e21_V_per_m2": -20.9, "asymmetry": 0.74, "isotope": "181Ta", "quadrupole_coupling_size_MHz": 1604, "highest_NQR_line_MHz": 324}, "S": {"Vzz_1e21_V_per_m2": 4.34, "asymmetry": 0.16, "Vzz_axis": "at 21° to its shortest bond (to Ni)", "isotope": "33S", "quadrupole_coupling_size_MHz": 7.28, "highest_NQR_line_MHz": 3.65}}}, "ground_state": {"method": "r²SCAN+rVV10", "program": "our DFT code", "energy_above_hull_meV_per_atom": 9, "magnetic_order": "antiferromagnetic"}, "notes_on_the_results": {"notes": ["By Löwdin's projections, S's p orbital along the axis of Vzz holds 1.52 electrons, and the two across it 1.55 each on average. These counts move charge from anions to cations, so they compare only between sites with like neighbours, and to about 0.03 electron. In our tests an imbalance of under 0.2 electron followed the gradient poorly."]}, "run_times": {"this_property": ["Our DFT code, r²SCAN+rVV10 single point with electric field gradients (16 atoms, 80 k-points, spin-polarised): 65 s on 16 vCPUs (Intel Xeon).", "Our DFT code, r²SCAN+rVV10 single point (16 atoms, 80 k-points, spin-polarised): 65 s on 16 vCPUs (Intel Xeon).", "Together these used 35 vCPU-minutes."]}}